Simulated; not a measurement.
{"formula": "BiScS3", "space_group": "P2_1/m", "property": "point defect", "of": {"defect": "Sn on Bi's site"}, "method": {"name": "DD-RSH-CAM supercell at one k-point, with the atoms held where r²SCAN+rVV10 left them after a search in PBEsol, and corrected for its size", "program": "VASP 6.6.1, with our DFT code for the band gap and the permittivities, and pydefect 0.10.1 for the correction", "known_error": "Seventeen donors' levels were 0.19 eV from measured ones on average, but the six deeper than 0.1 eV were 0.4 off and the worst 1.7."}, "notes": ["Charges from +1 to −1 were calculated, in a supercell of 50 atoms whose images lie 10.0 Å apart. There, at one mean-value k-point, away from Γ, VASP relaxed nine defect structures with PBEsol, and then, with r²SCAN+rVV10, the best at each charge that the defect held. A relaxation stops, often at its first step in the second functional, once it is predicted to gain under 4 meV more in the first or 8 meV in the second, and that gain is counted. One that runs out of steps may have up to 50 meV left. The size correction (after Kumagai and Oba) uses a static permittivity of 13 to 47 by axis.", "VASP then ran DD-RSH-CAM on four of the defect's structures and on the perfect cell, with the atoms held. Those are the states that were stable in r²SCAN or might become so, and the hybrid hasn't tested any other charge. The valence-band top is the perfect cell's highest level, moved by r²SCAN's step from its k-point to the true top, and the gap of 2.0 eV is DD-RSH-CAM's by our DFT code. These values leave out spin–orbit coupling, which narrows the ground state's gap by 0.29 eV. DD-RSH-CAM's share of exact exchange falls from 100% at short range to 12% at long range, which is the inverse of the crystal's electronic permittivity, and is half way between at 0.4 Å.", "Only the nearest neighbours are listed, so longer bonds may be left out.", "The remaining notes are on the crystal's structure and ground state.", "Without spin–orbit coupling, the gap in r²SCAN+rVV10 of a compound of Pb, Bi or Po can be far wider than the real one, as it is in PbTe and Bi₂Te₃.", "With spin–orbit coupling a gap in r²SCAN+rVV10 is usually too narrow, so it needn't be nearer the real one than the gap without."], "values": {"host_band_gap_eV": 2.01, "stable_charges": [1, -1], "further_charges_may_be_stable": true, "transition_levels": [{"charges": "+1/-1", "above_valence_band_eV": 1.0, "below_conduction_band_eV": 1.01}]}, "structure": {"cell": {"a": 6.365, "b": 3.831, "c": 10.6, "beta": 103.85}, "sites": [["Bi", "2e", 0.1316, 0.25, 0.1599], ["Sc", "2e", 0.2622, 0.25, 0.5174], ["S", "2e", 0.5184, 0.25, 0.3557], ["S", "2e", 0.7262, 0.25, 0.9698], ["S", "2e", 0.9536, 0.25, 0.6301]], "relaxed_in": "r²SCAN+rVV10", "starting_structure": "a calculated one from the Alexandria database"}, "ground_state": {"method": "r²SCAN+rVV10", "program": "our DFT code", "energy_above_hull_meV_per_atom": 50, "magnetic_order": "none"}, "notes_on_the_results": {"notes": ["As the Fermi level rises through the gap, the defect's charge goes from +1 to −1. (+1/−1) lies 1.00 eV above the valence-band top and 1.01 eV below the conduction-band bottom. It takes more than one electron at once, but there the charge 0 lies 0.02 eV higher, so near that a negative U isn't shown.", "Counting from the valence-band top, the study from r²SCAN+rVV10's energies, in HSE06's gap of 1.8 eV, has (+1/0) at 0.83 eV; (0/−1) at 0.87 eV. That puts (+1/0) 0.99 eV and (0/−1) 0.95 eV below HSE06's conduction-band bottom. That study's energy at a charge of 0 isn't plain r²SCAN's, whose self-interaction tends to spread a carrier. The trapped hole's energy is taken from its orbital, as calculated in the same structure without that carrier.", "At a charge of −1, it has 6 S at 2.66 to 3.15 Å, where Bi had 6 S at 2.64 to 3.08 Å. At a charge of +1, it has 6 S at 2.51 to 2.79 Å, where Bi had 6 S at 2.64 to 3.08 Å.", "With self-interaction taken out, the study in r²SCAN traps a hole 0.87 eV from the valence-band top, at a charge of 0. Methods can differ by half an eV or more on such a carrier, even on one structure."]}, "run_times": {"this_property": ["Our DFT code, r²SCAN DFPT permittivity and Born charges with their ground state (10 atoms, 60 k-points, further k-points of its own for the field's response): 23 s on 16 vCPUs (AMD EPYC).", "Our DFT code, RPA@r²SCAN dielectric matrix at one q-point with its ground state (10 atoms, 4 k-points, 1,047 empty bands, 150 eV screening cutoff): 27 s on 16 vCPUs (AMD EPYC).", "Our DFT code, DD-RSH-CAM single point (10 atoms, 60 k-points): 3.0 min on 16 vCPUs (AMD EPYC).", "Our DFT code, DD-RSH-CAM's screened stand-in single point with band energies (10 atoms, 60 k-points, bands at 1 k-point): 2.8 min on 16 vCPUs (AMD EPYC).", "Our DFT code, r²SCAN single point, 2 runs (10 atoms): 9 s (36 k-points) and 20 s (150 k-points) on 4 vCPUs (AMD EPYC).", "Our DFT code, r²SCAN single point with band energies (10 atoms, 36 k-points, bands at 101 k-points): 8 s on 16 vCPUs (AMD EPYC).", "Our DFT code, r²SCAN single point with band energies, 2 runs (10 atoms, 36 k-points): 10 s (bands at 24 k-points) and 13 s (bands at 10 k-points) on 4 vCPUs (AMD EPYC).", "Our DFT code, HSE06 single point with band energies (10 atoms, 60 k-points, bands at 1 k-point): 2.0 min on 16 vCPUs (AMD EPYC).", "Our DFT code, r²SCAN single point with band energies (10 atoms, 80 k-points, bands at 4 k-points): 11 s on 4 vCPUs (AMD EPYC).", "Our DFT code, r²SCAN DFPT Γ-point phonons, permittivity and Born charges with their ground state (10 atoms, 60 k-points, further k-points of its own for the field's response): 32 s on 16 vCPUs (AMD EPYC).", "pydefect, finite-size charge corrections, 17 runs: 2 to 4 s each on 4 vCPUs (AMD EPYC), summing to 49 s.", "Its runs, timed or not, include those on the perfect crystal, and the semilocal search for the defect's structures."]}}